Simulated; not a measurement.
{"formula": "C14H4S12", "space_group": "P-1", "property": "band gap", "method": {"name": "HSE06, without phonons or spin–orbit coupling, but for the values that name the coupling", "program": "dft", "known_error": ""}, "notes": ["HSE06's band edges were sought on its k-mesh, at points where the ground state's bands lie at or near their edges, and where its own levels pointed to a narrower gap. So a place that symmetry doesn't fix is usually taken from those bands, and is only rough.", "Coordinates of k are in the reciprocal axes of the conventional cell."], "structure": {"cell": {"a": 6.149, "b": 6.371, "c": 12.144, "alpha": 97.68, "beta": 103.71, "gamma": 97.61}, "sites": [["C", "2i", 0.0014, 0.0953, 0.4818], ["C", "2i", 0.228, 0.494, 0.9727], ["C", "2i", 0.2323, 0.3061, 1.0085], ["C", "2i", 0.2626, 0.9016, 0.3839], ["C", "2i", 0.3161, 0.3267, 0.7765], ["C", "2i", 0.3208, 0.1359, 0.8125], ["C", "2i", 0.4014, 0.8481, 0.3173], ["H", "2i", 0.2707, 0.2948, 0.0991], ["H", "2i", 0.2614, 0.6449, 0.0321], ["S", "2i", 0.1597, 0.7268, 0.4682], ["S", "2i", 0.166, 0.1507, 0.3875], ["S", "2i", 0.1682, 0.5193, 0.8264], ["S", "2i", 0.1818, 0.059, 0.9146], ["S", "2i", 0.4878, 0.0195, 0.2279], ["S", "2i", 0.4966, 0.5998, 0.3059]], "relaxed_in": "r²SCAN+rVV10", "starting_structure": "a measured one from the Crystallography Open Database"}, "values": {"band_gap_eV": 1.98, "gap_type": "indirect", "valence_top_at": "near k = (0.01, 0.11, 0.17)", "conduction_bottom_at": "zone-boundary point k = (0, 0.5, −0.5)", "least_direct_gap_eV": 2.02, "least_direct_gap_at": "zone-boundary point k = (0, 0.5, 0)", "band_gap_with_spin_orbit_eV": 1.98}, "ground_state": {"method": "r²SCAN+rVV10", "program": "dft", "energy_above_hull_meV_per_atom": 365, "band_gap_eV": 1.17, "magnetic_order": "none"}, "notes_on_the_results": {"notes": ["Spin–orbit coupling doesn't change the gap in r²SCAN on this structure, and so is taken not to change HSE06's."]}, "run_times": {"this_property": ["HSE06 single point with band energies (30 atoms, 32 k-points, bands at 6 k-points): 20 s on 32 vCPUs (AMD EPYC).", "r²SCAN single point, 2 runs (30 atoms): 6 s (24 k-points) and 14 s (108 k-points) on 16 vCPUs (AMD EPYC).", "r²SCAN single point with band energies, 3 runs (30 atoms, 24 k-points): from 8 s (bands at 30 k-points) to 15 s (bands at 69 k-points) on 16 vCPUs (AMD EPYC), summing to 36 s.", "r²SCAN+SOC single point with band energies (30 atoms, 24 k-points, with a search for the band edges over many further k-points): 21 s on 16 vCPUs (AMD EPYC).", "Together these used 31 vCPU-minutes.", "Of these, the runs added for a study of the band edges with spin–orbit coupling (methods run: r²SCAN, r²SCAN+SOC) used 21 vCPU-minutes.", "A calculation may also rest on runs that weren't added for it."]}}